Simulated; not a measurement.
{"formula": "NaAgIrF6", "space_group": "P-31c", "property": "electric field gradients and quadrupole couplings", "method": {"name": "r²SCAN", "program": "dft", "known_error": "These runs use the DFT code's usual PAW data, as the ground state did."}, "notes": ["The gradients are for atoms at rest. Vzz is the tensor's principal value of largest size. A coupling is the size of eQVzz/h, for the isotope's tabulated quadrupole moment Q (Stone, IAEA, INDC(NDS)-0833, 2021).", "Spin–orbit coupling is left out, which can move the gradients at and beside Ir. In our tests it moved some heavy elements' by next to nothing, and Bi's in Bi₂Se₃ by over half.", "The gradient at Ir depends on how its open d shell is filled, which spin–orbit coupling, left out here, can change. In our tests on four salts of Fe with nearly degenerate d orbitals, the splittings were mostly 1.6 to 3 times too large.", "The remaining notes are on the crystal's structure and ground state.", "The magnetic orders were compared without spin–orbit coupling, which is strong on Ir, and can change which is lowest.", "r²SCAN can choose the wrong magnetic order, or give one to a crystal that really has none."], "caution": "The crystal's structure or ground state is in some doubt; see the notes after the results.", "structure": {"cell": {"a": 5.704, "c": 9.361}, "sites": [["Na", "2c", "1/3", "2/3", 0.25], ["Ag", "2b", 0, 0, 0], ["Ir", "2d", "2/3", "1/3", 0.25], ["F", "12i", 0.044, 0.3833, 0.6358]], "relaxed_in": "r²SCAN", "starting_structure": "a calculated one from the Alexandria database"}, "values": {"sites": {"Na": {"Vzz_1e21_V_per_m2": 0.71, "asymmetry": 0.0, "isotope": "23Na", "quadrupole_coupling_size_MHz": 1.78, "highest_NQR_line_MHz": 0.892}, "Ag": {"Vzz_1e21_V_per_m2": -4.48, "asymmetry": 0.14}, "Ir": {"Vzz_1e21_V_per_m2": -41.2, "asymmetry": 0.04, "Vzz_axis": "towards a neighbouring F", "isotope": "191Ir", "quadrupole_coupling_size_MHz": 813, "highest_NQR_line_MHz": 406}, "F": {"Vzz_1e21_V_per_m2": 17.9, "asymmetry": 0.23}}}, "ground_state": {"method": "r²SCAN", "program": "dft", "energy_above_hull_meV_per_atom": 11, "magnetic_order": "ferromagnetic", "kind_of_order_is_decided_in_this_method": false}, "notes_on_the_results": {"notes": ["By Löwdin's projections in the DFT code, Ir's d orbitals hold 6.74 electrons, and dxy + dx²−y² − (dxz + dyz)/2 − dz² is −0.64, with z along the axis of Vzz. These counts move charge from anions to cations, so they compare only between sites with like neighbours, and to about 0.03 electron. A positive imbalance makes Vzz more positive, but uneven p orbitals, which aren't counted, often outweigh it.", "The gradient at Ir is less sure than the known error says.", "The gradients are those of the magnetic state, whose order, uneven filling of the orbitals or slight distortion can give a site a gradient or an asymmetry that the structure's symmetry forbids. Where it makes a site's atoms differ, the largest is given. Vzz runs from +16.0 to +17.9 at F. An NQR line leaves out the hyperfine field of that order, which would split it.", "The remaining notes are on the crystal's structure and ground state.", "The magnetic order is undecided, since the lowest states are too close to rank with confidence.", "The gap depends on the order: in r²SCAN and on the same k-points, another state, with opposed spins and no net moment, has a gap that is 0.11 eV wider.", "A distortion to a lower symmetry strains the crystal by up to 0.8% and shifts atoms by up to 0.09 Å, which is averaged out in the structure that is given.", "Without a U, the gap in r²SCAN of a compound with moments on an open d shell can be several times too narrow.", "We don't give the band gap with spin–orbit coupling, which is in doubt."]}, "run_times": {"this_property": ["r²SCAN single point with electric field gradients (18 atoms, 144 k-points, spin-polarised): 3.7 min on 4 vCPUs (Intel Xeon).", "r²SCAN single point (18 atoms, 144 k-points, spin-polarised): 41 s on 16 vCPUs (Intel Xeon).", "Together these used 26 vCPU-minutes."]}}